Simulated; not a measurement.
{"formula": "Sr2HfGeO6", "space_group": "P4/mmm", "property": "surface energy and band edges", "of": {"face": "(1 0 0)", "terminations": ["HfGeO4, with Sr2O2 at 2.01 Å beneath it as cut", "Sr2O2, with HfGeO4 at 2.01 Å beneath it as cut"]}, "method": {"name": "r²SCAN on a slab, with HSE06 for the band edges that are marked so", "program": "dft", "known_error": "In our tests on ten faces, ionisation energies were on average 0.4 eV off in HSE06 and 0.8 in r²SCAN, and up to 1.1 and 1.7 too low (MgO), and seven faces' affinities 0.3 and 0.4 eV off on average, and up to 0.9 and 1.2; the surface energy is untested."}, "notes": ["The band edges are the crystal's own, and leave out the face's states in the gap, which either side may hold.", "The cut breaks 25.6 Sr–O (2.71 to 2.89 Å), 3.2 Ge–O (2.01 Å) and 3.2 Hf–O (2.01 Å) bonds per nm², for the two new faces together.", "The slab's two sides differ, so its energy and stress are their means, and any pair of numbers is in the order of the terminations.", "The slab is bare and stoichiometric. A learned potential (PET-OMat) chose its cut and starting positions, from which r²SCAN relaxed it, with its middle held. A reconstruction may have been missed.", "The values leave out spin–orbit coupling.", "The remaining notes are on the crystal's structure and ground state.", "The gap in r²SCAN is typically 20 to 30% too narrow, by our tests."], "structure": {"cell": {"a": 4.02, "c": 7.783}, "sites": [["Sr", "2g", 0, 0, 0.2667], ["Hf", "1c", 0.5, 0.5, 0], ["Ge", "1d", 0.5, 0.5, 0.5], ["O", "2e", 0, 0.5, 0.5], ["O", "2f", 0, 0.5, 0], ["O", "2h", 0.5, 0.5, 0.267]], "relaxed_in": "r²SCAN", "starting_structure": "a calculated one from the Alexandria database", "slab": {"atoms": 50, "thickness_A": 20.1, "surface_cell": {"a": 4.02, "b": 7.78, "gamma": 90.0}}}, "values": {"mean_surface_energy_J_per_m2": 1.11, "ionisation_energy_eV": [6.41, 4.3], "electron_affinity_eV": [3.51, 1.41], "ionisation_energy_hse06_eV": [7.06, 5.03], "electron_affinity_hse06_eV": [3.09, 1.06], "filled_surface_states_above_valence_top_eV": 0.86, "mean_tensile_surface_stress_averaged_over_directions_N_per_m": 1.9, "outer_atoms_move_out_from_slab_middle_A": [{"Hf": 0.03, "Ge": -0.34, "O": {"least": -0.38, "greatest": 0.28}}, {"Sr": -0.25, "O": {"least": -0.15, "greatest": 0.08}}]}, "ground_state": {"method": "r²SCAN", "program": "dft", "energy_above_hull_meV_per_atom": 69, "magnetic_order": "none"}, "run_times": {"this_property": ["The learned potential PET-OMat, first guess at the structure, which DFT may not use (10 atoms): 9 s on 4 vCPUs (Intel Xeon).", "The learned potential PET-OMat, screening and relaxations of candidate slabs, 3 runs (at most 128 atoms): from 56 s (1 face) to 13 min (12 faces) on 16 vCPUs (AMD EPYC), summing to 16 min.", "r²SCAN single point, 3 runs (cell with vacuum): from 13 s (50 atoms, 15 k-points) to 20 s (60 atoms, 12 k-points) on 16 vCPUs (AMD EPYC), summing to 46 s.", "r²SCAN single point, 11 runs: from 6 s (10 atoms, 100 k-points) to 85 s (40 atoms, 12 k-points, cell with vacuum) on 4 vCPUs (Intel Xeon), summing to 5.6 min.", "r²SCAN relaxation in a fixed cell, 5 runs (cell with vacuum): from 11 s (30 atoms, 12 k-points, 5 steps) to 25 s (60 atoms, 9 k-points, 8 steps) on 16 vCPUs, summing to 89 s.", "r²SCAN relaxation in a fixed cell (20 atoms, 16 k-points, cell with vacuum, 6 steps): 33 s on 4 vCPUs (Intel Xeon).", "r²SCAN single point with band energies, 3 runs (cell with vacuum): from 26 s (30 atoms, 25 k-points, bands at 23 k-points) to 53 s (60 atoms, 12 k-points, bands at 22 k-points) on 16 vCPUs, summing to 1.8 min.", "r²SCAN single point with band energies, 2 runs (10 atoms, bands at 1 k-point): 10 s (64 k-points) and 14 s (75 k-points) on 4 vCPUs (Intel Xeon).", "HSE06 single point with band energies (10 atoms, 64 k-points, bands at 1 k-point): 11 s on 16 vCPUs (AMD EPYC).", "HSE06 single point, 3 runs (cell with vacuum): from 8 s (20 atoms, 9 k-points) to 1.7 min (40 atoms, 6 k-points) on 16 vCPUs, summing to 2.2 min.", "Together these used 6.4 vCPU-hours.", "These runs were for 3 cuts of its faces together."]}}